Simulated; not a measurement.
{"property": "segregation of a dopant, solute or vacancy to a planar fault", "host": "Au", "host_structure": "fcc", "fault": "intrinsic stacking fault on (1 1 1)", "guest": "S on a site of Au", "series": ["Guests on sites of Au at the intrinsic stacking fault on (1 1 1) in fcc Au"], "definition": "A segregation energy is that of the cell with the guest at a site, less that with it at the reference, 13.1 Å from the fault's middle. A negative one means that the fault binds the guest.", "method": "r²SCAN in VASP 6.6.1, with plane waves and PAW, in a fixed periodic cell of 132 sites, in which the faults lie 26 Å apart and the guest 10.1 Å from its images. The learned potential PET-MAD, which knows no charge, relaxed 15 starts, with the guest or its neighbours pushed off each site. r²SCAN relaxed every atom, from each ideal site and from a form off it, with no shake to break a start's symmetry. It took the PAW files Au and S, and our own optimiser moved the atoms. Any Bader charges are critic2's, on VASP's grid, and any moments are within the PAW spheres. The plane waves had a cutoff of 350 eV, with Gaussian smearing of 0.2 eV, and energies are taken to zero width. It was relaxed on 4×4×1 k-points, and its energy is on 6×6×2. Each final structure was run with and without spin, on the coarser mesh, and the lower state kept. PBEsol and RPBE repeated the main sites as single points on r²SCAN's structures, at 350 and 350 eV. The structures were scaled by 0.989 for PBEsol and 1.017 for RPBE, which brings the pure host to that functional's own volume. There is no spin–orbit coupling, and no vibration or temperature. Neighbours are listed out to 3.56 Å, or to 1.22 times the nearest one's distance if that is more. The clean fault's and the perfect crystal's values are from smaller cells, with their own meshes and cutoffs.", "known_errors": "No segregation energy has been checked directly. The changes that they imply in an intrinsic fault's energy missed their check against four measured alloys of Cu and Ag, with 5 to 10% of solute: all fell, as measured, but the median error was 75% (8 mJ/m²), and the three of Cu fell too far. Wider or longer cells, or denser k-meshes, moved the energies of ten substitutional solutes in nonmagnetic elemental metals by 0.005 eV (5%) on average, and at most by 0.02. Larger cells weren't tried in compounds. A search with three times the starts and no symmetry changed one of 13 cases drawn at random, none of them an interstitial, by over 0.01 eV. That was Ni in TiN, by 0.06, which can leave its site in several directions. A metal's expansion is an estimate, corrected by the finer mesh's stress and a guessed stiffness, and can differ by 0.05 Å from its relaxed structure's. Any checks and tests that are quoted were made in another program, our DFT code, on like cells. On six nonmagnetic solutes in metals, the two programs' segregation energies differed on average by 0.005 eV (6%) in r²SCAN, and 0.006 (9%) in PBEsol and RPBE.", "doubts": ["Some of these results are doubtful; see the notes after them."], "segregation_energy_on_the_site_nearest_the_fault's_middle_eV": {"r2SCAN": -0.128, "PBEsol": -0.047, "RPBE": -0.112}, "agreement": "The methods agree on the sign. They span 0.081, or 85% of their mean size.", "sites": [{"height_ang": -1.2, "segregation_energy_eV": {"r2SCAN": -0.128, "PBEsol": -0.047, "RPBE": -0.112}, "r2SCAN": {"without_the_guest": {"stacking": "hexagonal", "neighbours_ang": "6 Au at 2.918, 3 Au at 2.926, 3 Au at 2.936"}, "neighbours_ang": "1 Au at 2.470, 1 Au at 2.475, 1 Au at 2.554, 1 Au at 2.710, 2 Au at 3.031, 2 Au at 3.210, 2 Au at 3.315, 2 Au at 3.542", "move_off_the_site_ang": 0.81, "bader_charge_e": -0.3, "segregation_on_the_coarser_mesh_eV": -0.132}}, {"height_ang": -3.59, "segregation_energy_eV": {"r2SCAN": -0.039, "PBEsol": -0.027, "RPBE": -0.034}, "r2SCAN": {"without_the_guest": {"stacking": "cubic", "neighbours_ang": "9 Au at 2.918, 3 Au at 2.926"}, "neighbours_ang": "1 Au at 2.511, 1 Au at 2.526, 1 Au at 2.724, 1 Au at 2.768, 1 Au at 2.797, 1 Au at 2.983, 1 Au at 3.024, 1 Au at 3.219, 1 Au at 3.233, 1 Au at 3.260, 1 Au at 3.397, 1 Au at 3.412", "move_off_the_site_ang": 0.62, "bader_charge_e": -0.3, "segregation_on_the_coarser_mesh_eV": -0.032}}, {"height_ang": -5.98, "segregation_energy_eV": {"r2SCAN": -0.033}, "r2SCAN": {"without_the_guest": {"stacking": "cubic", "neighbours_ang": "12 Au at 2.918"}, "neighbours_ang": "2 Au at 2.496, 1 Au at 2.503, 1 Au at 3.000, 1 Au at 3.028, 1 Au at 3.035, 1 Au at 3.040, 2 Au at 3.051, 1 Au at 3.458, 1 Au at 3.468, 1 Au at 3.486", "move_off_the_site_ang": 0.72, "bader_charge_e": -0.3, "segregation_on_the_coarser_mesh_eV": -0.035}}, {"height_ang": -10.74, "segregation_energy_eV": {"r2SCAN": -0.001}, "r2SCAN": {"without_the_guest": {"stacking": "cubic", "neighbours_ang": "12 Au at 2.918"}, "neighbours_ang": "1 Au at 2.535, 1 Au at 2.591, 1 Au at 2.611, 1 Au at 2.674, 1 Au at 2.914, 1 Au at 2.965, 1 Au at 3.068, 1 Au at 3.086, 1 Au at 3.294, 1 Au at 3.315, 1 Au at 3.367, 1 Au at 3.386", "move_off_the_site_ang": 0.61, "bader_charge_e": -0.3, "segregation_on_the_coarser_mesh_eV": 0.001}}, {"height_ang": -13.13, "role": "the reference", "stands_at_eV": 0.0, "r2SCAN": {"without_the_guest": {"stacking": "cubic", "neighbours_ang": "12 Au at 2.918"}, "neighbours_ang": "1 Au at 2.510, 1 Au at 2.594, 1 Au at 2.641, 1 Au at 2.756, 1 Au at 2.859, 1 Au at 2.889, 1 Au at 3.101, 1 Au at 3.154, 1 Au at 3.227, 1 Au at 3.319, 1 Au at 3.326, 1 Au at 3.414", "move_off_the_site_ang": 0.61, "bader_charge_e": -0.3}}], "change_in_the_fault's_energy_for_each_percent_of_those_sites_mJ_per_m2": {"about": "It's an estimate for dilute guests spread at random, with no segregation. One part sums the energies on the 6 atomic planes of Au nearest the fault, and is uncertain by about 0.7, from the reference alone. The other is from the fault's own stress, as each per cent changes the lattice by +0.059%, taken as alike along all axes.", "r2SCAN": -7.7, "its_parts": {"from_the_sites": -8.7, "from_the_lattice": 1.0}}, "relaxation_volume_at_the_reference_from_the_cell's_pressure_r2SCAN_ang3": 3.1, "clean_fault_r2SCAN": {"energy_mJ_per_m2": 30.9, "expansion_along_the_normal_ang": 0.04, "volume_for_each_site_ang3": 17.6}, "perfect_crystal_r2SCAN": {"space_group": "Fm-3m (225)", "unstrained_cell_to_which_the_indices_refer": {"a_ang": 4.127, "b_ang": 4.127, "c_ang": 4.127, "alpha": 90.0, "beta": 90.0, "gamma": 90.0}, "bulk_modulus_at_fixed_shape_and_sites_GPa": 155}, "structures_r2SCAN": {"about": "The atoms are those nearest the guest, in Å from it, with z along the fault's normal.", "cell_ang": [[8.754, -5.054, 0.0], [0.0, 10.108, 0.0], [0.0, 0.0, 26.255]], "at_a_height_of_-1.2_ang": ["S 0.000 0.000 0.000", "Au 0.808 2.330 -0.120", "Au 2.427 -0.468 -0.119", "Au 0.722 0.419 2.414", "Au 0.758 0.439 -2.565", "Au -2.148 2.135 -0.111", "Au 0.779 -2.929 -0.111", "Au -0.705 -2.115 2.307", "Au -2.186 0.448 2.308", "Au -0.687 -2.073 -2.493", "Au -2.140 0.440 -2.493", "Au -2.095 -2.853 -0.109", "Au -3.520 -0.394 -0.109", "Au 2.220 -2.111 2.310", "Au -0.720 2.979 2.309", "Au 2.228 -2.094 -2.517", "Au -0.702 2.976 -2.517", "Au 3.730 2.151 -0.112", "Au 2.226 2.954 2.313", "Au 3.672 0.451 2.314", "Au 3.697 0.461 -2.530", "Au 2.247 2.973 -2.530", "Au -3.601 -2.080 2.289", "Au -0.730 4.725 -0.114", "Au 3.727 -2.999 -0.113", "Au -0.729 -0.422 4.726", "Au -3.582 -2.068 -2.491", "Au -0.708 1.289 -4.902", "Au 0.763 -1.258 -4.901", "Au 2.224 -0.408 4.707"], "at_the_reference": ["S 0.000 0.000 0.000", "Au 1.405 -2.069 -0.205", "Au -1.624 -2.013 -0.191", "Au 1.350 -0.282 2.252", "Au -1.601 -0.278 2.226", "Au -0.116 -1.109 -2.632", "Au 2.822 0.578 -0.218", "Au -3.041 0.570 -0.206", "Au -0.122 2.262 2.195", "Au 1.334 1.404 -2.582", "Au -1.567 1.399 -2.570", "Au 1.320 3.047 -0.201", "Au -1.551 3.034 -0.199", "Au -0.122 -2.856 2.227", "Au 2.807 -1.120 -2.592", "Au -3.032 -1.114 -2.582", "Au 2.787 2.243 2.182", "Au -3.027 2.243 2.180", "Au -0.133 -4.535 -0.190", "Au 2.807 -2.824 2.211", "Au -0.120 3.910 -2.571", "Au 1.336 -3.666 -2.605", "Au -3.044 -2.824 2.209", "Au 4.300 -1.942 -0.201", "Au -0.128 -1.137 4.595", "Au -1.567 -3.653 -2.591", "Au 4.251 -0.287 2.186", "Au 1.331 1.415 4.590", "Au -1.574 1.408 4.584", "Au 1.352 -0.271 -4.976"]}, "notes_on_the_results": {"doubts": ["The lowest form found isn't the same at every site, so a lower one may have been missed at some.", "The guest lies 0.61 Å off its site at the reference, and not every direction was tried at each site. "]}, "run_times": ["r²SCAN relaxation of the perfect crystal, in VASP (1 atoms): 424 s on 16 vCPUs (AMD EPYC).", "r²SCAN relaxation of a fault, with single points of it and of the perfect crystal, in VASP (11 atoms): 1,993 s on 32 vCPUs (AMD EPYC).", "a search of a guest's sites and forms on the learned potential PET-MAD (132 atoms): 93 s on 16 vCPUs (AMD EPYC).", "r²SCAN runs of the wide cell without a guest, in VASP, 2 runs (132 atoms): 4,135 to 7,513 s each on 32 vCPUs (AMD EPYC).", "r²SCAN relaxation and single point of a guest at one site, in VASP, 9 runs (132 atoms): 5,241 to 29,826 s each on 32 vCPUs (AMD EPYC, Intel Xeon).", "r²SCAN relaxation and single point of a guest at one site, in VASP (132 atoms): 31,658 s on 60 vCPUs (AMD EPYC).", "PBEsol search for the perfect crystal's volume, in VASP (1 atoms): 59 s on 16 vCPUs (Intel Xeon).", "PBEsol single points on r²SCAN's structures, in VASP, 3 runs (132 atoms): 9,589 to 11,243 s each on 32 vCPUs (AMD EPYC, Intel Xeon).", "RPBE search for the perfect crystal's volume, in VASP (1 atoms): 77 s on 16 vCPUs (Intel Xeon).", "RPBE single points on r²SCAN's structures, in VASP, 3 runs (132 atoms): 13,099 to 13,923 s each on 32 vCPUs (AMD EPYC)."]}